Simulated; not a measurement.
{"formula": "C22H28K2O14", "space_group": "P-1", "property": "electric field gradients and quadrupole couplings", "method": {"name": "r²SCAN+rVV10", "program": "dft", "known_error": "In our tests on 74 crystals, 83 quadrupole couplings of various elements lay typically 10% from the measured ones, and within 25% four times in five, though small ones can be far off."}, "notes": ["The gradients are for atoms at rest. Vzz is the tensor's principal value of largest size. A coupling is the size of eQVzz/h, for the isotope's tabulated quadrupole moment Q (Stone, IAEA, INDC(NDS)-0833, 2021). A site's number counts its element's sites in the structure's order.", "Our tests had no ²H. Where water or a CH₃, NH₃ or NH₄ group turns, a measured coupling is an average, and can be far smaller.", "The remaining notes are on the crystal's structure and ground state.", "The gap in r²SCAN+rVV10 is typically 20 to 30% too narrow, by our tests."], "caution": "Some of these results are doubtful; see the notes after them.", "values": {"sites": {"K": {"Vzz_1e21_V_per_m2": 2.45, "asymmetry": 0.19, "Vzz_axis": "at 86° to its shortest bond (to O)", "isotope": "39K", "quadrupole_coupling_size_MHz": 3.58, "highest_NQR_line_MHz": 1.8}, "H1": {"Vzz_1e21_V_per_m2": 2.75, "asymmetry": 0.03, "isotope": "2H", "quadrupole_coupling_size_MHz": 0.19, "highest_NQR_line_MHz": 0.144}, "H2": {"Vzz_1e21_V_per_m2": 3.29, "asymmetry": 0.12, "isotope": "2H", "quadrupole_coupling_size_MHz": 0.227, "highest_NQR_line_MHz": 0.177}, "H3": {"Vzz_1e21_V_per_m2": 3.55, "asymmetry": 0.13, "isotope": "2H", "quadrupole_coupling_size_MHz": 0.245, "highest_NQR_line_MHz": 0.192}, "H4": {"Vzz_1e21_V_per_m2": 3.39, "asymmetry": 0.1, "isotope": "2H", "quadrupole_coupling_size_MHz": 0.234, "highest_NQR_line_MHz": 0.182}, "H5": {"Vzz_1e21_V_per_m2": 2.85, "asymmetry": 0.06, "isotope": "2H", "quadrupole_coupling_size_MHz": 0.197, "highest_NQR_line_MHz": 0.151}, "H6": {"Vzz_1e21_V_per_m2": 2.77, "asymmetry": 0.04, "isotope": "2H", "quadrupole_coupling_size_MHz": 0.191, "highest_NQR_line_MHz": 0.145}, "H7": {"Vzz_1e21_V_per_m2": 4.0, "asymmetry": 0.1, "isotope": "2H", "quadrupole_coupling_size_MHz": 0.276, "highest_NQR_line_MHz": 0.214}, "H8": {"Vzz_1e21_V_per_m2": 3.3, "asymmetry": 0.11, "isotope": "2H", "quadrupole_coupling_size_MHz": 0.228, "highest_NQR_line_MHz": 0.177}, "H9": {"Vzz_1e21_V_per_m2": 3.82, "asymmetry": 0.12, "isotope": "2H", "quadrupole_coupling_size_MHz": 0.264, "highest_NQR_line_MHz": 0.206}, "H10": {"Vzz_1e21_V_per_m2": 2.85, "asymmetry": 0.04, "isotope": "2H", "quadrupole_coupling_size_MHz": 0.197, "highest_NQR_line_MHz": 0.15}, "H11": {"Vzz_1e21_V_per_m2": 3.39, "asymmetry": 0.1, "isotope": "2H", "quadrupole_coupling_size_MHz": 0.234, "highest_NQR_line_MHz": 0.182}, "H12": {"Vzz_1e21_V_per_m2": 3.61, "asymmetry": 0.12, "isotope": "2H", "quadrupole_coupling_size_MHz": 0.249, "highest_NQR_line_MHz": 0.194}, "H13": {"Vzz_1e21_V_per_m2": 2.88, "asymmetry": 0.07, "isotope": "2H", "quadrupole_coupling_size_MHz": 0.199, "highest_NQR_line_MHz": 0.152}, "H14": {"Vzz_1e21_V_per_m2": 2.85, "asymmetry": 0.06, "isotope": "2H", "quadrupole_coupling_size_MHz": 0.197, "highest_NQR_line_MHz": 0.151}, "C1": {"Vzz_1e21_V_per_m2": 3.7, "asymmetry": 0.01}, "C2": {"Vzz_1e21_V_per_m2": 2.29, "asymmetry": 0.46}, "C3": {"Vzz_1e21_V_per_m2": 3.33, "asymmetry": 0.14}, "C4": {"Vzz_1e21_V_per_m2": 4.78, "asymmetry": 0.17}, "C5": {"Vzz_1e21_V_per_m2": 3.27, "asymmetry": 0.02}, "C6": {"Vzz_1e21_V_per_m2": 3.13, "asymmetry": 0.06}, "C7": {"Vzz_1e21_V_per_m2": 3.26, "asymmetry": 0.16}, "C8": {"Vzz_1e21_V_per_m2": 2.61, "asymmetry": 0.26}, "C9": {"Vzz_1e21_V_per_m2": 3.16, "asymmetry": 0.12}, "C10": {"Vzz_1e21_V_per_m2": 2.77, "asymmetry": 0.21}, "C11": {"Vzz_1e21_V_per_m2": 3.7, "asymmetry": 0.19}, "O1": {"Vzz_1e21_V_per_m2": -17.3, "asymmetry": 0.18, "isotope": "17O", "quadrupole_coupling_size_MHz": 10.7, "highest_NQR_line_MHz": 3.2}, "O2": {"Vzz_1e21_V_per_m2": -14.2, "asymmetry": 0.84, "isotope": "17O", "quadrupole_coupling_size_MHz": 8.76, "highest_NQR_line_MHz": 2.38}, "O3": {"Vzz_1e21_V_per_m2": -11.9, "asymmetry": 0.91, "isotope": "17O", "quadrupole_coupling_size_MHz": 7.36, "highest_NQR_line_MHz": 1.98}, "O4": {"Vzz_1e21_V_per_m2": -12.5, "asymmetry": 0.86, "isotope": "17O", "quadrupole_coupling_size_MHz": 7.71, "highest_NQR_line_MHz": 2.09}, "O5": {"Vzz_1e21_V_per_m2": -14.1, "asymmetry": 0.83, "isotope": "17O", "quadrupole_coupling_size_MHz": 8.71, "highest_NQR_line_MHz": 2.37}, "O6": {"Vzz_1e21_V_per_m2": -12.3, "asymmetry": 0.59, "isotope": "17O", "quadrupole_coupling_size_MHz": 7.63, "highest_NQR_line_MHz": 2.16}, "O7": {"Vzz_1e21_V_per_m2": -13.1, "asymmetry": 0.54, "isotope": "17O", "quadrupole_coupling_size_MHz": 8.09, "highest_NQR_line_MHz": 2.31}}}, "structure": {"cell": {"a": 5.901, "b": 8.394, "c": 13.225, "alpha": 105.56, "beta": 98.17, "gamma": 93.51}, "sites": [["K", "2i", 0.2108, 0.0545, 0.4113], ["H", "2i", 0.0295, 0.3341, 0.1693], ["H", "2i", 0.0686, 0.4504, 0.3843], ["H", "2i", 0.2018, 0.2623, 0.6386], ["H", "2i", 0.2364, 0.4525, 0.5493], ["H", "2i", 0.2167, 0.1894, 0.0652], ["H", "2i", 0.2858, 0.8386, 0.2036], ["H", "2i", 0.2943, 0.1065, 0.6702], ["H", "2i", 0.3017, 0.3792, 0.3526], ["H", "2i", 0.308, 0.6706, 0.464], ["H", "2i", 0.3544, 0.5547, 0.2174], ["H", "2i", 0.326, 0.5528, 0.6681], ["H", "2i", 0.3432, 0.8154, 0.5692], ["H", "2i", 0.3577, 0.6114, 0.9037], ["H", "2i", 0.4256, 0.3321, 0.9215], ["C", "2i", -0.0023, 0.5447, 0.8419], ["C", "2i", 0.074, 0.2288, 0.8593], ["C", "2i", 0.1465, 0.7388, 0.1795], ["C", "2i", 0.1192, 0.0566, 0.8551], ["C", "2i", 0.1845, 0.5811, 0.1874], ["C", "2i", 0.216, 0.5141, 0.8826], ["C", "2i", 0.2541, 0.3571, 0.8924], ["C", "2i", 0.3238, 0.031, 0.9275], ["C", "2i", 0.3419, 0.1069, 0.0362], ["C", "2i", 0.4851, 0.9237, 0.8904], ["C", "2i", 0.484, 0.8457, 0.7737], ["O", "2i", -0.0075, 0.9366, 0.7959], ["O", "2i", 0.1839, 0.1409, 0.6208], ["O", "2i", 0.2036, 0.4701, 0.6219], ["O", "2i", 0.2238, 0.4293, 0.4126], ["O", "2i", 0.332, 0.791, 0.4921], ["O", "2i", 0.4329, 0.9309, 0.7105], ["O", "2i", 0.4597, 0.3006, 0.2518]], "relaxed_in": "r²SCAN+rVV10", "starting_structure": "a measured one from the Crystallography Open Database"}, "ground_state": {"method": "r²SCAN+rVV10", "program": "dft", "energy_above_hull_meV_per_atom": 125, "magnetic_order": "none"}, "notes_on_the_results": {"notes": ["Where the asymmetry is near 1, Vzz's sign and axis say little.", "The remaining notes are on the crystal's structure and ground state.", "Its volume ends 6% smaller than in the measured structure from which it began. The calculation leaves out thermal and zero-point expansion."]}, "run_times": {"this_property": ["r²SCAN+rVV10 single point with electric field gradients (66 atoms, 80 k-points): 29 s on 16 vCPUs (AMD EPYC)."]}}